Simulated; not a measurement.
{"formula": "Mg3MnPd4", "space_group": "P4/mmm", "property": "orbital make-up of the electronic states", "method": {"name": "r²SCAN, with Löwdin's projections of the states", "program": "our DFT code", "known_error": "In our tests on 61 crystals, our DFT code and VASP agreed within 0.05 eV on a centre and 1 point on a share nine times in ten, but another choice of orbitals often changes a share by 10 to 60% of itself, and typically moves a centre by 0.1 eV, or by 0.3 for an early metal's d and 0.7 for a metal's p."}, "notes": ["Our DFT code projects the states on free atoms' orbitals, made orthogonal by Löwdin's method, and our own script averages over energy, so counts and shares are approximate.", "A shell's centre is the mean energy of the middle 80% of its filled states, over all its element's atoms, and its marks are the means around their 10% and 90% points. Its count includes its share of the bonds, so a formally empty shell has one too.", "Energies are from the Fermi level, and states are counted down to −12 eV. A shell may have gaps between its marks, so its centre is a mean and needn't be a level. Weight in a distant band can pull a mark far out, and the centre too.", "Densities of states are of both spins, and are converged to about 5%, except beside narrow peaks and in dips. Those at the Fermi level are averaged over about 0.1 eV, so beside a steep edge they take in its tail.", "The remaining notes are on the crystal's structure and ground state.", "r²SCAN can give a metal moments that are too large, or that the real one lacks, and can choose the wrong order."], "caution": "Some of these results are doubtful; see the notes after them.", "structure": {"cell": {"a": 4.279, "c": 6.772}, "sites": [["Mg", "1a", 0, 0, 0], ["Mg", "1b", 0, 0, 0.5], ["Mg", "1c", 0.5, 0.5, 0], ["Mn", "1d", 0.5, 0.5, 0.5], ["Pd", "4i", 0, 0.5, 0.2535]], "relaxed_in": "r²SCAN", "starting_structure": "a calculated one from the Alexandria database"}, "values": {"filled_shells": {"Mn 3d": {"electrons_per_atom": 5.4, "centre_eV": -3.44, "lower_mark_eV": -4.9, "upper_mark_eV": -1.8}, "Pd 4d": {"electrons_per_atom": 9.6, "centre_eV": -3.35, "lower_mark_eV": -4.7, "upper_mark_eV": -2.1}}, "states_at_the_fermi_level_per_eV_per_atom": 0.27, "mean_states_per_eV_per_atom_in_ranges_from_the_fermi_level": {"−1.5 to 0 eV": 0.28, "−0.3 to 0 eV": 0.27, "0 to 0.3 eV": 0.35, "0 to 1.5 eV": 0.4}, "shares_at_the_fermi_level_percent": {"Pd 4d": 20, "Mn 3d": 9, "the rest": 71}, "states_at_the_fermi_level_per_eV_per_atom_of_its_element": {"Mn 3d": 0.2, "Pd 4d": 0.11}}, "ground_state": {"method": "r²SCAN", "program": "our DFT code", "energy_above_hull_meV_per_atom": 17, "magnetic_order": "antiferromagnetic"}, "notes_on_the_results": {"notes": ["Within 1.5 eV of the Fermi level the density of states, per eV and atom and averaged over about 0.1 eV, is highest (0.51) at +1.30 eV. Within 1.5 eV of the Fermi level it is lowest (0.22) at −0.40 eV.", "The rest of the states lies in shells that aren't named, such as most elements' outer s, or in no orbital, as between the atoms. At the Fermi level it is so large that the named shells are a poor description. Most metals' empty p shells aren't projected on, so their neighbours' counts and shares take in part of that weight."]}, "run_times": {"this_property": ["Our DFT code, r²SCAN single point with density of states (16 atoms, 200 k-points, 1,215-point k-mesh for the density of states, spin-polarised): 55 s on 16 vCPUs (AMD EPYC)."]}}